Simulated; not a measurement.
{"formula": "Ba8SrAu6", "space_group": "R-3", "property": "Mössbauer parameters", "of": {"nucleus": "197Au"}, "method": {"name": "r²SCAN+rVV10", "program": "dft", "known_error": "Those of linear gold(I) were 11 to 38% too small, and those of square-planar gold(III) up to 1.9 mm/s off, most of all where the measured one is near zero."}, "notes": ["Spin–orbit coupling is left out, which can move the gradients at and beside Au. In our tests it moved some heavy elements' by next to nothing, and Bi's in Bi₂Se₃ by over half.", "The line was fitted to shifts from −1.47 to +2.45 mm/s, so one outside that range may be further off."], "structure": {"cell": {"a": 8.092, "c": 33.727}, "sites": [["Ba", "6c", 0, 0, 0.3334], ["Ba", "18f", 0, 0.3345, 0.8919], ["Sr", "3a", 0, 0, 0], ["Au", "18f", 0, 0.3269, 0.0558]], "relaxed_in": "r²SCAN+rVV10", "starting_structure": "a calculated one from the Alexandria database"}, "values": {"sites": {"Au": {"isomer_shift_mm_per_s": null, "quadrupole_splitting_mm_per_s": -0.5, "Vzz_1e21_V_per_m2": -4.68, "asymmetry": 0.16, "Vzz_axis": "along its bonds to Ba and Sr"}}}, "ground_state": {"method": "r²SCAN+rVV10", "program": "dft", "energy_above_hull_meV_per_atom": 53, "magnetic_order": "none"}, "notes_on_the_results": {"notes": ["The parameters are for atoms at rest. Velocities are for the γ ray of 77.3 keV. The splitting has the sign of eQVzz, for the ground level's tabulated quadrupole moment Q of +547 mb (Stone, IAEA, INDC(NDS)-0833, 2021).", "At Au the isomer shift comes out as +8.84 mm/s.", "By Löwdin's projections in the DFT code, Au's d orbitals hold 9.70 electrons, and dxy + dx²−y² − (dxz + dyz)/2 − dz² is −0.01, with z along the axis of Vzz. These counts move charge from anions to cations, so they compare only between sites with like neighbours, and to about 0.03 electron. A positive imbalance makes Vzz more positive, but uneven p orbitals, which aren't counted, often outweigh it.", "The isomer shift is against a source in Pt, from the density at the nucleus by a straight line that is fitted to the measured shifts of 12 sites. It misses those by nearly a fifth of their range, so the shift isn't given as a value."]}, "run_times": {"this_property": ["r²SCAN+rVV10 single point with electric field gradients (15 atoms, 320 k-points): 3.4 min on 4 vCPUs (Intel Xeon).", "r²SCAN+rVV10 single point with electric field gradients on a coarser k-mesh as a check (15 atoms, 196 k-points): 2.0 min on 4 vCPUs (Intel Xeon).", "r²SCAN+rVV10 single point (15 atoms, 196 k-points): 34 s on 16 vCPUs (Intel Xeon).", "Together these used 30 vCPU-minutes."]}}